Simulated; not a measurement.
{"formula": "NiAuSe4", "space_group": "P2/m", "property": "orbital make-up of the electronic states", "method": {"name": "r²SCAN, with Löwdin's projections of the states", "program": "our DFT code", "known_error": "In our tests on 61 crystals, our DFT code and VASP agreed within 0.05 eV on a centre and 1 point on a share nine times in ten, but another choice of orbitals often changes a share by 10 to 60% of itself, and typically moves a centre by 0.1 eV, or by 0.3 for an early metal's d and 0.7 for a metal's p."}, "notes": ["Our DFT code projects the states on free atoms' orbitals, made orthogonal by Löwdin's method, and our own script averages over energy, so counts and shares are approximate.", "A shell's centre is the mean energy of the middle 80% of its filled states, over all its element's atoms, and its marks are the means around their 10% and 90% points. Its count includes its share of the bonds, so a formally empty shell has one too.", "Energies are from the Fermi level, and states are counted down to −12 eV, or −17 for Se 4p. A shell may have gaps between its marks, so its centre is a mean and needn't be a level. Weight in a distant band can pull a mark far out, and the centre too.", "Densities of states are of both spins, and are converged to about 5%, except beside narrow peaks and in dips. Those at the Fermi level are averaged over about 0.1 eV, so beside a steep edge they take in its tail.", "The rest of the states lies in shells that aren't named, such as most elements' outer s, or in no orbital, as between the atoms. Most metals' empty p shells aren't projected on, so their neighbours' counts and shares take in part of that weight.", "These states are calculated without spin–orbit coupling, which would split Au 5d and Se 4p.", "The remaining notes are on the crystal's structure and ground state.", "Without a U, r²SCAN can turn an insulating sulfide or selenide with moments into a metal, as r²SCAN did GaV₄S₈ in our tests, though most such metals had no gap in HSE06 either.", "r²SCAN can give a metal moments that are too large, or that the real one lacks, and can choose the wrong order."], "values": {"filled_shells": {"Ni 3d": {"electrons_per_atom": 8.6, "centre_eV": -2.74, "lower_mark_eV": -4.4, "upper_mark_eV": -1.6}, "Au 5d": {"electrons_per_atom": 9.3, "centre_eV": -4.96, "lower_mark_eV": -6.6, "upper_mark_eV": -3.1}, "Se 4p": {"electrons_per_atom": 4.3, "centre_eV": -3.6, "lower_mark_eV": -6.5, "upper_mark_eV": -1.1}}, "states_at_the_fermi_level_per_eV_per_atom": 0.23, "mean_states_per_eV_per_atom_in_ranges_from_the_fermi_level": {"−1.5 to 0 eV": 0.4, "−0.3 to 0 eV": 0.24, "0 to 0.3 eV": 0.32, "0 to 1.5 eV": 0.51}, "shares_at_the_fermi_level_percent": {"Se 4p": 73, "Ni 3d": 19, "Au 5d": 4, "the rest": 5}, "states_at_the_fermi_level_per_eV_per_atom_of_its_element": {"Ni 3d": 0.26, "Au 5d": 0.055, "Se 4p": 0.26}}, "structure": {"cell": {"a": 4.894, "b": 3.691, "c": 7.164, "beta": 88.73}, "sites": [["Ni", "1a", 0, 0, 0], ["Au", "1f", 0, 0.5, 0.5], ["Se", "2m", 0.208, 0, 0.6848], ["Se", "2n", 0.3025, 0.5, 0.0987]], "relaxed_in": "r²SCAN", "starting_structure": "a calculated one from the Alexandria database"}, "ground_state": {"method": "r²SCAN", "program": "our DFT code", "energy_above_hull_meV_per_atom": 11, "magnetic_order": "ferromagnetic"}, "notes_on_the_results": {"notes": ["Within 1.5 eV of the Fermi level the density of states, per eV and atom and averaged over about 0.1 eV, is highest (0.90) at the lower end of that range. Within 1.5 eV of the Fermi level it is lowest (0.22) at −0.05 eV."]}, "run_times": {"this_property": ["Our DFT code, r²SCAN single point with density of states (6 atoms, 350 k-points, 2,268-point k-mesh for the density of states, spin-polarised): 64 s on 16 vCPUs (AMD EPYC)."]}}